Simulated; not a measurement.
{"guest": "Ru", "face": "Ti(0001)", "about": "Ru in place of Ti, from the face inwards. That bears on whether it gathers at the face of a growing film of Ti, or is buried in it.", "method": "Plane-wave PAW DFT in VASP 6.6.1, with its usual datasets at 450 eV. rev-vdW-DF2 made the structures, from the proposals of the learned potential PET-MAD. RPBE, BEEF-vdW and r²SCAN+rVV10 are single points on those, with all lengths scaled to each one's own lattice. The face is an ideal one, in a small cell with no other defect, and energies are electronic unless they say otherwise. The slab is Ti42, 11.5 Å thick with its lowest 14 atoms held, in a cell of 0.51 nm² by 25 Å. Its k-mesh is 3×3 for structures and 5×5 for energies, which are extrapolated from a Gaussian smearing of 0.2 eV, and have a dipole correction. The slab's runs have no spin, and each state was tested for a magnet from one start in rev-vdW-DF2. Against rev-vdW-DF2's, lengths are +1.8% in RPBE, +0.7% in BEEF-vdW, +0.6% in r²SCAN+rVV10. The guest is counted from solid Ru, and the atom that it replaces from solid Ti.", "search": "One Ti atom was replaced in each of 3 of its planes. At each site, PET-MAD relaxed 32 starts up to 1.5 Å off the site, and DFT the lowest one or two that stayed within 2.4 Å of it and left the other atoms on theirs. Any structure in which whole planes of the film had slid was set aside, even if lower, since these values are for the unfaulted film. The guest may be lower between the atoms, on top of the face, or where a neighbour has filled the site, none of which is sought here, and nor is any barrier.", "known_errors": ["Our check against measurements, mostly quoted ones, had only lone atoms in pure metals, with no halogen and only two on a lattice site. It added the interstitials' zero-point energies. For the deepest H's energy against the enthalpy of solution in the bulk, in 14 cases (H), rev-vdW-DF2 was off by a mean 0.11 eV (24% of their mean size), and by 21% in the changes between them, which met our mark. The first figure is 42% in RPBE, 52% in BEEF-vdW and 23% in r²SCAN+rVV10. For the face's state against the deepest, beside the enthalpy of segregation, in 15 cases (C, S, Si and H), rev-vdW-DF2 was off by a mean 0.29 eV (23% of their mean size), and by 56% in the changes between them, which missed our mark. The first figure is 25% in RPBE, 25% in BEEF-vdW and 30% in r²SCAN+rVV10. Those on a lattice site were off by 0.70 eV (50%) and 0.75 eV (79%), against measurements that we had marked beforehand as weak.", "In random samples, the differences between a case's states and tops moved by a mean 0.01 eV (1% of their mean size) and at most 0.10 eV, in 174 cases, with two more k-points each way in rev-vdW-DF2. Lone atoms' formation energies then moved by a mean 0.01 eV (1% of their mean size) and at most 0.14 eV, in 171 cases. The Bader charges' grid wasn't tested.", "Our DFT code, a second code with its own datasets, differed on the energies between states and tops by a mean 0.02 eV (1% of their mean size) and at most 0.14 eV, in 122 cases, and in r²SCAN+rVV10 by a mean 0.02 eV (1% of their mean size) and at most 0.15 eV, in 122 cases. It didn't repeat the formation energies.", "On lattice sites, a larger slab moved those differences in rev-vdW-DF2 by a mean 0.11 eV (13% of their mean size) and at most 0.53 eV, in 18 cases, and the formation energies by a mean 0.09 eV (5% of their mean size) and at most 0.59 eV, in 20 cases.", "Between the atoms, a larger slab moved those differences in rev-vdW-DF2 by a mean 0.08 eV (4% of their mean size) and at most 0.37 eV, in 9 cases, and the formation energies by a mean 0.05 eV (4% of their mean size) and at most 0.20 eV, in 9 cases.", "With three times the starts, on the same potential, 1 of 119 states and 1 of 15 tops were new or over 0.05 eV lower."], "sites": [{"site_under_the_outermost_atoms_Å": 0.0, "the_guest_lies": "in the site", "formation_energy_eV": {"rev-vdW-DF2": -0.87, "RPBE": -0.96, "BEEF-vdW": -0.96, "r²SCAN+rVV10": -1.06, "range": "0.19 eV, 20% of their mean size", "signs": "agree"}, "energy_over_that_at_4.5_Å_eV": {"rev-vdW-DF2": -0.29, "RPBE": -0.52, "BEEF-vdW": -0.46, "r²SCAN+rVV10": -0.56, "range": "0.27 eV, 59% of their mean size", "signs": "agree"}, "in_rev-vdW-DF2": {"move_off_the_site_Å": 0.7, "height_over_the_clean_face's_outermost_atoms_Å": -0.41, "nearest_neighbours_Å": {"Ti": [2.45, 2.47, 2.53, 2.54, 2.65, 2.93, 3.01]}, "bader_charge_e": -1.83, "largest_move_of_a_film_atom_Å": 0.24, "it_and_its_neighbours_Å": "Ru 0.00 0.00 -0.41; Ti 1.53 0.21 -2.31; Ti -1.37 -0.79 -2.30; Ti 2.04 -1.41 0.08; Ti -0.78 -2.35 0.11; Ti -0.73 2.03 -1.94; Ti 2.51 1.47 -0.02; Ti -2.97 -0.38 -0.10"}}, {"site_under_the_outermost_atoms_Å": 2.2, "the_guest_lies": "in the site", "formation_energy_eV": {"rev-vdW-DF2": -0.58, "RPBE": -0.49, "BEEF-vdW": -0.52, "r²SCAN+rVV10": -0.59, "range": "0.10 eV, 18% of their mean size", "signs": "agree"}, "energy_over_that_at_4.5_Å_eV": {"rev-vdW-DF2": 0.0, "RPBE": -0.05, "BEEF-vdW": -0.02, "r²SCAN+rVV10": -0.09, "range": "0.09 eV, of values near zero", "signs": "too near zero to tell"}, "in_rev-vdW-DF2": {"move_off_the_site_Å": 0.47, "height_over_the_clean_face's_outermost_atoms_Å": -2.33, "nearest_neighbours_Å": {"Ti": [2.48, 2.53, 2.6, 2.61, 2.7, 2.77, 2.77, 2.85]}, "bader_charge_e": -2.15, "largest_move_of_a_film_atom_Å": 0.57, "it_and_its_neighbours_Å": "Ru 0.00 0.00 -2.33; Ti -1.44 -0.20 -0.31; Ti 1.24 0.74 -0.25; Ti 1.25 0.79 -4.46; Ti -1.51 -0.10 -4.45; Ti 0.70 2.61 -2.23; Ti -2.11 1.78 -2.21; Ti 2.09 -1.81 -2.14; Ti -0.46 -2.80 -2.09"}}, {"site_under_the_outermost_atoms_Å": 4.5, "the_guest_lies": "in the site", "formation_energy_eV": {"rev-vdW-DF2": -0.58, "RPBE": -0.44, "BEEF-vdW": -0.5, "r²SCAN+rVV10": -0.5, "range": "0.14 eV, 28% of their mean size", "signs": "agree"}, "in_rev-vdW-DF2": {"move_off_the_site_Å": 0.53, "height_over_the_clean_face's_outermost_atoms_Å": -4.56, "nearest_neighbours_Å": {"Ti": [2.6, 2.61, 2.62, 2.64, 2.65, 2.69, 2.97, 3.04, 3.08, 3.11]}, "bader_charge_e": -2.11, "largest_move_of_a_film_atom_Å": 0.45, "it_and_its_neighbours_Å": "Ru 0.00 0.00 -4.56; Ti 1.16 -0.79 -2.37; Ti 2.53 0.65 -4.57; Ti -0.89 1.15 -6.75; Ti 1.24 -0.78 -6.76; Ti -0.91 1.16 -2.36; Ti 0.39 2.66 -4.56; Ti -0.63 -2.90 -4.55; Ti -2.58 1.62 -4.57; Ti -2.85 -1.16 -4.51; Ti 2.07 -2.32 -4.58"}}], "doubts": ["Some of these results are doubtful; see the notes after them."], "notes_on_the_results": {"doubts": ["The clean slab is 0.02 eV lower with spin in rev-vdW-DF2, with a moment of 5.1 μB. Every method's energy includes that gain, and the structure wasn't relaxed with it.", "The state at 2.2 Å may be a magnet, as its test with spin gave no usable energy.", "The state at 2.2 Å has a whole plane of the film shifted sideways by 0.3 Å, so its energy may depend on the slab's size."]}, "run_times": ["rev-vdW-DF2 single points on a crystal at several volumes in VASP, 2 runs (2 atoms): 370 to 539 s each on 16 vCPUs (AMD EPYC).", "RPBE single points on a crystal at several volumes in VASP, 2 runs (2 atoms): 45 to 63 s each on 16 vCPUs (AMD EPYC).", "BEEF-vdW single points on a crystal at several volumes in VASP, 2 runs (2 atoms): 384 to 542 s each on 16 vCPUs (AMD EPYC).", "r²SCAN+rVV10 single points on a crystal at several volumes in VASP, 2 runs (2 atoms): 132 to 160 s each on 16 vCPUs (AMD EPYC).", "a search with the learned potential PET-MAD, 4 runs (42 atoms): 29 to 72 s each on 16 vCPUs (AMD EPYC, Intel Xeon).", "rev-vdW-DF2 relaxation of a slab in VASP, with the learned potential PET-MAD choosing the steps, 7 runs (42 atoms): 1,529 to 4,125 s each on 16 vCPUs (AMD EPYC).", "rev-vdW-DF2 single point on a slab in VASP, with Bader's charges by critic2, 4 runs (42 atoms): 1,767 to 3,262 s each on 16 vCPUs (AMD EPYC).", "RPBE, BEEF-vdW and r²SCAN+rVV10 single points on a slab in VASP, 4 runs (42 atoms): 3,473 to 18,739 s each on 16 vCPUs (AMD EPYC).", "rev-vdW-DF2 test for spin in VASP, 4 runs (42 atoms): 7,463 to 10,992 s each on 16 vCPUs (AMD EPYC, Intel Xeon)."]}